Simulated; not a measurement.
{"formula": "SrAg2SnSeS3", "space_group": "P1", "property": "effective masses", "method": {"name": "r²SCAN+rVV10 without spin–orbit coupling or phonons, as the bare bands' conductivity masses, averaged over each edge's carriers at 300 K", "program": "The DFT code and BoltzTraP2 26.3.1"}, "notes": ["A carrier's mass is the harmonic mean over directions.", "The distance to the next band is the least at one k-point, among the states within 0.1 eV of the edge.", "Coordinates of k are in the reciprocal axes of the conventional cell.", "The remaining notes are on the crystal's structure and ground state.", "r²SCAN+rVV10 puts Cu's and Ag's filled d levels too high, so such a compound's gap is typically 0.6 to 1.1 eV too narrow, and can close."], "caution": "Some of these results are doubtful; see the notes after them.", "structure": {"cell": {"a": 6.285, "b": 6.317, "c": 6.347, "alpha": 111.69, "beta": 113.09, "gamma": 103.3}, "sites": [["Ag", "1a", 0, 0, 0], ["Ag", "1a", 0.3934, 0.3636, -0.0029], ["Sr", "1a", 0.193, 0.6754, 0.5077], ["Sn", "1a", 0.6808, 0.1618, 0.4901], ["Se", "1a", 0.0678, 0.551, 0.9087], ["S", "1a", 0.3046, 0.1856, 0.489], ["S", "1a", 0.6654, 0.1482, 0.1009], ["S", "1a", 0.7125, 0.7953, 0.5051]], "relaxed_in": "r²SCAN+rVV10", "starting_structure": "a calculated one from the Open Quantum Materials Database"}, "values": {"electron_mass_mₑ": 0.29, "electron_masses_by_direction_mₑ": {"along [101]": 0.21, "along [011]": 0.32, "along [110]": 0.45}, "electron_density_of_states_mass_mₑ": 0.3, "effective_density_of_conduction_states_at_300_K_per_cm3": 4.1e+18, "conduction_bottom_at": "Γ", "distance_to_the_next_conduction_band_eV": 1.35, "hole_mass_mₑ": 0.42, "hole_masses_by_direction_mₑ": {"at 7° from the normal to the ab plane": 0.31, "at 7° from [1−10]": 0.35, "at 4° from [110]": 1.0}, "hole_density_of_states_mass_mₑ": 0.46, "effective_density_of_valence_states_at_300_K_per_cm3": 7.9e+18, "valence_top_at": "zone-boundary point k = (0.5, 0.5, −0.5)", "distance_to_the_next_valence_band_eV": 1.92}, "ground_state": {"method": "r²SCAN+rVV10", "program": "dft", "energy_above_hull_meV_per_atom": 29, "magnetic_order": "none"}, "notes_on_the_results": {"notes": ["The gap of these bands, 0.41 eV, is well under HSE06's with spin–orbit coupling, 0.94, so a light band's mass is probably too light."], "on_the_method": {"known_error": "These bands' gap is far from HSE06's, which our tests don't cover, and a light band's mass can then be off by a factor of two or more."}}, "run_times": {"this_property": ["r²SCAN+rVV10 single point with band energies, 5 runs (8 atoms, 5×5×5 k-mesh): from 14 s to 25 s (both of those: bands at 266 k-points) on 16 vCPUs (AMD EPYC), summing to 86 s.", "BoltzTraP2, band interpolation and Boltzmann transport (8 atoms, 2 bands, 640 irreducible k-points): 12 s on 4 vCPUs (AMD EPYC).", "Together these used 24 vCPU-minutes."]}}